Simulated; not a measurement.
{"title": "The residual resistivity of Ni2Al3 (D513) with a long-range order of 0.00", "composition, at.%": {"Al": 60.0, "Ni": 40.0}, "the perfect crystal": "Ni2Al3 (D513), P-3m1 (164)", "series": ["The residual resistivity of Ni2Al3 (D513) as it loses its order", "The residual resistivity of aluminides with a long-range order of about 0"], "method": "The Kubo–Greenwood formula, summed by our own script on the levels and velocities of plane-wave PAW DFT in VASP 6.6.1, in r²SCAN, PBEsol and LDA, all on structures that PBEsol relaxed at 400 eV on 2×2×2 k-points. Each method has one self-consistent run on each cell, on 8 other inequivalent k-points, at 400 eV, with a Gaussian smearing of 0.1 eV and the PBE PAW datasets Al and Ni. These cells have no spin, since PBEsol, begun with parallel moments, had kept none over 0.15 μB by the end of its relaxation, though its iterations can lose weak ones. A periodic cell conducts perfectly by itself, so each one's conductivity, as a mean over directions, was summed with an added scattering rate η of 0.1 to 0.5 eV (a Lorentzian's half width), and fitted to 1/(ρ + aη) + cη. The result is the cells' mean ρ, and the extrapolation is our own. The atoms are at rest, so it leaves out phonons, as well as grain boundaries, surfaces, spin–orbit coupling and localisation beyond the cell.", "structures found by": "Three supercells of different shapes each had 120 Al and 80 Ni sites. In each, 48 random atoms of each element swapped places. The long-range order is 1 less the shares of each element's sites that hold the other, so that 0 is random. Each cell was shaken and relaxed on the learned potential PET-MAD, and PBEsol then relaxed its atoms and its cell. The disorder is frozen in, and wasn't annealed. We didn't calculate whether the crystal would hold so much, or would hold it in this form, so a real film may instead have other defects, clusters or a second phase.", "our tests": "We compared about 680 of our results with about 3 defects for each 100 sites, in PBEsol, with the dilute limit by another method and program, which they needn't match exactly. In hosts with ample carriers, about 530 defects with no spin gave a median of 0.99 times that limit, with four fifths between 0.78 and 1.22 times, and all between 0.3 and 2.5. Another 70 weak scatterers, whose limit is under 5 µΩ·cm, gave 0.8 to 2.3 times, and 34 that were run with spin 0.2 to 1.9. In semimetals and other hosts with few carriers, 46 gave 0.1 to 3.3 times. That leaves out the cases that we call unresolved and ten whose guests lay in another place, and no larger amount was compared. The functionals share these errors, so their spread is no bound on them.", "lab check": "This method narrowly passed its lab check on crystals. r²SCAN (or PBEsol, for three with moments) was off by a factor of 1.32 on average, where our limit for passing is 1.35, against the measured residual resistivities of 21 crystals with 2 to 26% of vacancies or solutes. It gave 0.6 to 1.3 times the measured value, but 3.5 times for one nitride whose perfect crystal is unstable. It put in the right order all ten pairs that differ only in amount, and whose measured values differ by over 20%. None had interstitials or exchanged atoms, and none was of NiAl, TiN, Ru, Mo, Rh or Ir.", "doubts": ["Some of these results are doubtful; see the notes after them."], "results": {"r²SCAN": {"the residual resistivity, in µΩ·cm": 111, "the same from each cell alone, µΩ·cm": [107, 117, 110], "the same from η of 0.2 to 0.6 eV, µΩ·cm": 114, "states at the Fermi level, per eV and atom": 0.36, "the perfect crystal's states there": 0.25, "energy over the perfect crystal, eV per atom": 0.271}, "PBEsol": {"the residual resistivity, in µΩ·cm": 104, "the same from each cell alone, µΩ·cm": [99.7, 110, 103], "the same from η of 0.2 to 0.6 eV, µΩ·cm": 106, "states at the Fermi level, per eV and atom": 0.38, "the perfect crystal's states there": 0.28, "energy over the perfect crystal, eV per atom": 0.242}, "LDA": {"the residual resistivity, in µΩ·cm": 102, "the same from each cell alone, µΩ·cm": [97.8, 107, 101], "the same from η of 0.2 to 0.6 eV, µΩ·cm": 104, "states at the Fermi level, per eV and atom": 0.38, "the perfect crystal's states there": 0.28, "energy over the perfect crystal, eV per atom": 0.254}}, "the methods' range, as % of their mean": 9, "each element's rough share of the states at the Fermi level within the atoms' spheres, in r²SCAN, %": {"Al": 16, "Ni": 84}, "the relaxed cells, in PBEsol": {"density, g/cm³": 4.87, "the perfect crystal's density, g/cm³": 4.89, "swelling over the perfect crystal with as many sites, % by volume (unsure by 0.5 points or more)": 0.5, "the largest principal strain of any cell against the perfect crystal, at equal volumes, % (unsure by up to 2 points)": 3.9, "rms move of the atoms from their sites, Å": 1.17, "shortest and typical distance from an atom of the first element to the nearest of the second, Å": {"Ni–Ni": [2.3, 2.49], "Ni–Al": [2.25, 2.36], "Al–Al": [2.46, 2.65]}}, "the first cell": {"vectors, Å": [[-5.912, 10.631, 5.041], [11.843, 6.944, 0.329], [-2.212, 3.193, -14.67]], "atoms, Å": [["Al", -5.65, 10.82, 4.75], ["Al", -0.83, 6.23, -11.03], ["Al", -5.73, 14.63, -8.0], ["Al", 0.17, 2.73, 0.52], ["Al", -1.57, 3.67, -10.87], ["Al", 9.42, 9.88, -7.98], ["Al", -0.1, 4.56, -8.21], ["Al", 9.25, 10.75, -5.39], ["Al", -1.39, 6.11, -4.16], ["Al", -1.7, 3.67, -1.37], ["Al", -3.98, 8.41, -11.6], ["Al", -1.36, 8.3, -12.63], ["Al", -1.69, 5.73, 0.41], ["Al", -3.97, 6.65, -9.09], ["Al", -4.36, 9.49, -6.46], ["Al", -4.14, 9.25, -9.08], ["Al", -2.31, 8.25, -5.33], ["Al", -2.26, 8.57, -2.7], ["Al", -4.08, 7.3, -1.03], ["Al", -3.1, 10.28, 3.21], ["Al", -2.29, 7.74, 1.93], ["Al", -3.57, 9.63, 0.58], ["Al", -4.46, 11.39, -10.24], ["Al", 5.17, 17.6, -7.54], ["Al", -3.99, 12.03, -7.65], ["Al", -0.22, 2.5, -6.77], ["Al", -3.28, 11.2, -3.21], ["Al", -4.12, 11.86, -0.71], ["Al", 5.85, 17.35, 2.28], ["Al", 0.3, 2.82, -4.22], ["Al", 1.72, 3.39, -2.05], ["Al", 1.98, 6.06, -2.01], ["Al", 3.62, 4.29, -3.83], ["Al", 3.62, 4.38, -0.5], ["Al", 0.27, 8.86, -10.15], ["Al", 1.67, 8.32, -12.56], ["Al", 2.95, 7.43, -10.21], ["Al", -0.64, 7.16, -8.35], ["Al", -1.62, 10.03, -8.4], ["Al", 1.56, 8.2, -0.57], ["Al", -0.57, 9.56, 0.62], ["Al", -1.96, 10.37, -11.06], ["Al", -4.21, 14.01, -5.26], ["Al", 0.69, 13.16, -8.65], ["Al", -1.84, 12.63, -9.38], ["Al", 1.28, 10.21, -5.07], ["Al", -1.82, 11.06, -5.86], ["Al", -1.88, 13.09, -1.83], ["Al", -0.63, 11.02, -3.33], ["Al", 0.19, 11.57, -0.79], ["Al", -1.8, 11.95, 0.99], ["Al", -0.33, 11.65, 3.75], ["Al", 1.72, 5.75, -11.7], ["Al", -2.62, 14.6, -7.71], ["Al", 0.81, 7.11, -5.88], ["Al", 2.08, 4.5, -6.31], ["Al", 4.34, 9.01, -11.92], ["Al", -0.1, 18.17, -8.75], ["Al", 5.49, 7.92, -9.44], ["Al", 3.45, 6.73, -7.58], ["Al", 5.36, 7.96, -5.96], ["Al", 7.43, 6.95, -7.64], ["Al", 3.42, 9.39, -8.52], ["Al", 7.48, 6.93, -4.58], ["Al", 3.51, 6.96, -4.3], ["Al", 3.9, 8.76, -1.78], ["Al", 3.76, 9.77, -4.12], ["Al", 4.03, 7.72, 0.72], ["Al", 1.8, 12.22, -11.3], ["Al", 5.99, 10.55, 2.4], ["Al", 4.35, 11.36, -10.41], ["Al", 0.95, 10.52, -7.74], ["Al", 3.55, 11.12, -6.56], ["Al", 1.91, 13.3, -1.56], ["Al", 3.95, 11.8, -2.19], ["Al", 1.16, 12.92, -4.12], ["Al", 5.45, 10.46, -0.35], ["Al", 1.63, 9.18, 2.1], ["Al", 2.08, 13.02, 2.99], ["Al", 2.67, 10.89, 0.12], ["Al", 1.97, 15.01, -10.19], ["Al", -0.15, 16.57, -6.52], ["Al", -0.52, 15.59, -9.03], ["Al", -0.46, 13.76, -6.23], ["Al", -0.44, 15.44, -1.43], ["Al", -0.24, 15.59, -4.07], ["Al", 0.21, 13.84, 1.09], ["Al", 5.67, 6.18, -1.93], ["Al", 0.14, 14.34, 4.17], ["Al", 9.76, 8.59, -3.03], ["Al", 9.7, 8.02, -0.53], ["Al", 7.6, 6.82, 0.3], ["Al", 6.42, 12.89, -11.3], ["Al", 8.12, 11.2, -12.55], ["Al", 7.86, 9.37, 0.93], ["Al", 7.64, 11.17, -9.78], ["Al", 5.83, 10.32, -7.93], ["Al", 7.69, 13.43, -5.8], ["Al", 6.32, 10.54, -5.3], ["Al", 8.07, 11.45, -2.96], ["Al", 5.77, 12.67, -3.96], ["Al", 7.87, 11.67, -0.17], ["Al", 6.11, 13.22, 3.18], ["Al", 5.63, 12.93, 0.65], ["Al", 5.48, 14.91, -10.01], ["Al", 3.49, 13.7, -8.19], ["Al", 5.7, 14.8, -7.39], ["Al", 3.65, 13.64, -5.4], ["Al", 3.53, 16.21, -1.44], ["Al", 5.85, 14.98, -2.55], ["Al", 3.66, 16.06, -4.13], ["Al", 5.65, 15.78, 0.09], ["Al", 3.54, 16.04, 3.51], ["Al", 3.4, 14.23, 1.14], ["Al", 3.72, 18.41, -9.78], ["Al", 2.34, 17.51, -7.59], ["Al", 7.16, 8.93, -11.39], ["Al", 3.65, 18.66, -5.15], ["Al", -6.08, 10.76, -3.01], ["Al", 9.66, 8.01, -5.62], ["Ni", -1.93, 5.92, -6.72], ["Ni", -2.1, 5.31, -9.25], ["Ni", -0.23, 4.64, -5.64], ["Ni", -2.35, 5.93, -1.93], ["Ni", -0.16, 4.63, -2.79], ["Ni", 0.35, 4.9, -0.41], ["Ni", -2.12, 8.07, -10.14], ["Ni", -2.76, 8.06, -7.62], ["Ni", -3.94, 6.91, -3.68], ["Ni", -4.36, 9.57, -1.68], ["Ni", -4.27, 9.29, -4.14], ["Ni", -1.91, 8.0, -0.42], ["Ni", -6.03, 12.64, -6.59], ["Ni", -6.16, 12.6, -9.19], ["Ni", -4.18, 11.61, -5.31], ["Ni", 5.54, 17.29, -5.06], ["Ni", -6.24, 12.84, -4.19], ["Ni", -0.15, 1.92, -1.94], ["Ni", -4.04, 11.83, 1.76], ["Ni", 2.19, 1.6, -0.6], ["Ni", 1.57, 5.51, -4.23], ["Ni", 0.09, 6.5, -13.28], ["Ni", 2.33, 6.05, 0.37], ["Ni", -0.43, 9.09, -6.55], ["Ni", 1.49, 8.07, -8.12], ["Ni", 2.96, 8.67, -6.12], ["Ni", -0.19, 7.0, -2.11], ["Ni", -0.09, 9.34, -1.77], ["Ni", 1.89, 8.33, -3.08], ["Ni", -0.3, 8.57, -4.09], ["Ni", 0.12, 7.3, 1.21], ["Ni", -0.62, 9.37, 3.01], ["Ni", 0.28, 10.26, -12.14], ["Ni", 0.0, 11.3, -9.93], ["Ni", -1.9, 12.94, -4.37], ["Ni", -2.04, 10.67, -1.14], ["Ni", -1.91, 13.28, 2.93], ["Ni", 0.7, 11.41, 1.59], ["Ni", -3.97, 13.63, -9.45], ["Ni", -3.74, 16.11, -9.22], ["Ni", -2.19, 15.5, -5.55], ["Ni", -4.11, 13.44, -2.93], ["Ni", -2.26, 15.08, -3.04], ["Ni", 1.74, 5.67, -9.18], ["Ni", 3.78, 6.68, -12.74], ["Ni", 5.56, 5.69, 0.45], ["Ni", 5.63, 8.08, -3.44], ["Ni", 5.97, 8.2, -0.68], ["Ni", 3.84, 11.3, -12.74], ["Ni", 2.37, 9.86, -10.68], ["Ni", 1.73, 12.64, -6.57], ["Ni", 2.56, 11.68, -8.91], ["Ni", 1.74, 10.95, -2.63], ["Ni", 3.98, 11.82, 2.07], ["Ni", -0.16, 13.94, -10.83], ["Ni", 1.58, 15.21, -7.74], ["Ni", 1.65, 14.88, -5.37], ["Ni", 1.78, 15.25, -2.86], ["Ni", 1.7, 15.26, -0.29], ["Ni", 1.64, 15.37, 2.26], ["Ni", 5.56, 5.64, -4.25], ["Ni", 7.9, 7.27, -2.19], ["Ni", 7.93, 9.57, -1.44], ["Ni", 7.81, 9.29, -3.98], ["Ni", 5.53, 12.51, -6.41], ["Ni", 7.76, 11.53, -7.34], ["Ni", 5.71, 12.66, -8.94], ["Ni", 6.22, 12.6, -1.63], ["Ni", 5.78, 10.37, -2.85], ["Ni", 8.07, 11.79, 2.23], ["Ni", 3.74, 15.87, -6.48], ["Ni", 3.73, 16.08, -9.0], ["Ni", 5.75, 14.81, -5.0], ["Ni", 4.15, 14.0, -1.05], ["Ni", 3.73, 16.75, 1.15], ["Ni", 3.66, 19.78, -7.4], ["Ni", 7.61, 9.08, -13.86], ["Ni", 1.59, 17.28, -5.04], ["Ni", 7.59, 8.98, -6.48], ["Ni", 7.56, 8.93, -9.02]]}, "notes_on_the_results": {"doubts": ["In the relaxation up to 72% of a cell's atoms on sites moved by over 0.6 Å, so the lattice has partly rebuilt itself, and the name says only how it began.", "A cell changed its shape by 4%, which a film's surroundings might not allow."]}, "run_times": ["relaxations with the learned potential PET-MAD, and not DFT, 4 runs (200 atoms): 23 to 1,630 s each on 4 vCPUs (AMD EPYC, Intel Xeon).", "PBEsol test for moments, in VASP, 4 runs (200 atoms): 869 to 1,495 s each on 32 vCPUs (AMD EPYC, Intel Xeon).", "PBEsol relaxation, in VASP, 7 runs (200 atoms): 1,099 to 7,044 s each on 32 vCPUs (AMD EPYC).", "r²SCAN single point with optical matrix elements, in VASP, 6 runs (200 atoms): 2,410 to 3,762 s each on 32 vCPUs (AMD EPYC, Intel Xeon).", "PBEsol single point with optical matrix elements, in VASP, 6 runs (200 atoms): 1,544 to 2,519 s each on 32 vCPUs (AMD EPYC, Intel Xeon).", "LDA single point with optical matrix elements, in VASP, 6 runs (200 atoms): 1,010 to 2,325 s each on 32 vCPUs (AMD EPYC, Intel Xeon)."]}